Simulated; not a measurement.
{"formula": "Ag2MgSiTe4", "space_group": "I-42m", "property": "point defect", "of": {"defect": "Te vacancy"}, "method": {"name": "HSE06 supercell at one k-point, with the atoms held where r²SCAN+rVV10 left them after a search in PBEsol, and corrected for its size", "program": "VASP 6.6.1, with our DFT code for the band gap and the permittivities, and pydefect 0.10.1 for the correction", "known_error": "Seven anion vacancies' levels were 0.5 eV from measured ones on average."}, "notes": ["Charges from +2 to 0 were calculated, in a supercell of 48 atoms whose images lie 11.7 Å apart. There, at one mean-value k-point, away from Γ, VASP relaxed eight defect structures with PBEsol, and then, with r²SCAN+rVV10, the best at each charge that the defect held. A relaxation stops, often at its first step in the second functional, once it is predicted to gain under 4 meV more in the first or 8 meV in the second, and that gain is counted. One that runs out of steps may have up to 50 meV left. The size correction (after Kumagai and Oba) uses a static permittivity of 9.8 to 9.9 by axis.", "Only the nearest neighbours are listed, so longer bonds may be left out.", "The remaining notes are on the crystal's structure and ground state.", "r²SCAN+rVV10 puts Cu's and Ag's filled d levels too high, so such a compound's gap is typically 0.6 to 1.1 eV too narrow, and can close.", "With spin–orbit coupling a gap in r²SCAN+rVV10 is usually too narrow, so it needn't be nearer the real one than the gap without."], "caution": "Some of these results are doubtful; see the notes after them.", "structure": {"cell": {"a": 6.27, "c": 12.535}, "sites": [["Ag", "4d", 0, 0.5, 0.25], ["Mg", "2a", 0, 0, 0], ["Si", "2b", 0, 0, 0.5], ["Te", "8i", 0.2297, 0.2297, 0.3799]], "relaxed_in": "r²SCAN+rVV10", "starting_structure": "a calculated one, made by putting other elements into a structure from the Materials Project or the Crystallography Open Database and relaxing it with the learned potential PET-OMat"}, "values": {"host_band_gap_eV": 1.42, "stable_charges": [2, 1, 0], "further_charges_may_be_stable": true, "transition_levels": [{"charges": "+2/+1", "above_valence_band_eV": 0.23, "below_conduction_band_eV": 1.19}, {"charges": "+1/0", "above_valence_band_eV": 0.46, "below_conduction_band_eV": 0.96}]}, "ground_state": {"method": "r²SCAN+rVV10", "program": "our DFT code", "energy_above_hull_meV_per_atom": 30, "magnetic_order": "none"}, "notes_on_the_results": {"notes": ["VASP then ran HSE06 on three of the defect's structures and on the perfect cell, with the atoms held. Those are the states that were stable in r²SCAN or might become so, and the hybrid hasn't tested any other charge. The valence-band top is the perfect cell's highest level, moved by r²SCAN's step from its k-point to the true top, and the gap of 1.4 eV is HSE06's by our DFT code. These values leave out spin–orbit coupling, which narrows the ground state's gap by 0.18 eV.", "As the Fermi level rises through the gap, the defect's charge goes from +2 to +1, then 0. (+2/+1) lies 0.23 eV above the valence-band top and 1.19 eV below the conduction-band bottom. (+1/0) lies 0.46 eV above the valence-band top and 0.96 eV below the conduction-band bottom. No negative state was found to be stable in the gap.", "Counting from the valence-band top, the study from r²SCAN+rVV10's energies, in the same gap, has (+2/+1) at 0.18 eV; (+1/0) at 0.43 eV.", "At a charge of +2, one Mg atom nearby moves 2.1 Å away from the site, and then has 4 Te at 2.81 to 3.38 Å, 2 Ag at 2.97 Å and 1 Si at 3.23 Å. At a charge of +1, with one unpaired electron and 41% of the atoms' spin on one Si, one Mg atom nearby moves 2.1 Å away from the site, and then has 4 Te at 2.80 to 3.40 Å, 2 Ag at 2.96 Å and 1 Si at 3.27 Å. At a charge of 0, one Mg atom nearby moves 1.9 Å away from the site, and then has 3 Te at 2.79 to 2.89 Å, 2 Ag at 2.99 to 3.02 Å and 1 Si at 3.35 Å.", "No run was made at a negative charge, since the search stops where PBEsol shows no level of the defect's own for more electrons, so such a state isn't ruled out. That near the valence-band top, and at so high a charge, (+2/+1) may not lie in the gap at all, given the error of the correction for the cell's size.", "The charge +1 is stable by only 0.12 eV, which is within this method's error, so it may not be stable at all."]}, "run_times": {"this_property": ["Our DFT code, r²SCAN single point, 2 runs (8 atoms): 10 s (36 k-points) and 12 s (147 k-points) on 4 vCPUs (AMD EPYC).", "Our DFT code, r²SCAN single point with band energies, 2 runs (8 atoms, 36 k-points): 12 s (bands at 17 k-points) and 16 s (bands at 39 k-points) on 4 vCPUs (AMD EPYC).", "Our DFT code, HSE06 single point with band energies (8 atoms, 75 k-points, bands at 3 k-points): 78 s on 16 vCPUs (AMD EPYC).", "Our DFT code, r²SCAN single point with band energies (8 atoms, 75 k-points, bands at 4 k-points): 12 s on 4 vCPUs (Intel Xeon Platinum 8488C).", "Our DFT code, r²SCAN DFPT Γ-point phonons, permittivity and Born charges with their ground state (8 atoms, 5×5×5 k-mesh, 7×7×7 k-mesh for the density and further k-points of its own for the field's response): 4.6 min on 4 vCPUs (Intel Xeon 6975P-C).", "pydefect, finite-size charge corrections, 9 runs: 2 to 3 s each on 4 vCPUs, summing to 22 s.", "Its runs, timed or not, include those on the perfect crystal, and the semilocal search for the defect's structures."]}}